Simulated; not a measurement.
{"formula": "Hf3Ru3GeSi2", "space_group": "P-62m", "property": "Mössbauer parameters", "of": {"nucleus": "99Ru"}, "method": {"name": "r²SCAN", "program": "dft", "known_error": "In our tests its isomer shifts missed 11 measured ones by 0.06 mm/s on average, of a range of 1.9."}, "notes": ["The parameters are for atoms at rest. Velocities are for the γ ray of 89.4 keV. The coupling is eQVzz, for the excited level's tabulated quadrupole moment Q of +231 mb (Stone, IAEA, INDC(NDS)-0833, 2021).", "The isomer shift is against Ru metal, from the density at the nucleus by a straight line that is fitted to the measured shifts of 11 sites. Four of those are complex ions, which we calculated in salts of our own choice. We haven't compared this nucleus's calculated couplings with measured ones.", "Spin–orbit coupling is left out, which can move the gradients at and beside Hf. In our tests it moved some heavy elements' by next to nothing, and Bi's in Bi₂Se₃ by over half."], "values": {"sites": {"Ru": {"isomer_shift_mm_per_s": -0.27, "quadrupole_coupling_mm_per_s": 0.3, "Vzz_1e21_V_per_m2": 3.82, "asymmetry": 0.16, "Vzz_axis": "along c"}}}, "structure": {"cell": {"a": 6.614, "c": 3.754}, "sites": [["Hf", "3f", 0.4206, 0, 0], ["Ru", "3g", 0.7494, 0, 0.5], ["Ge", "1a", 0, 0, 0], ["Si", "2d", "1/3", "2/3", 0.5]], "relaxed_in": "r²SCAN", "starting_structure": "a calculated one from the Open Quantum Materials Database"}, "ground_state": {"method": "r²SCAN", "program": "dft", "energy_above_hull_meV_per_atom": 58, "magnetic_order": "none"}, "notes_on_the_results": {"notes": ["By Löwdin's projections, Ru's d orbitals hold 7.42 electrons, and dxy + dx²−y² − (dxz + dyz)/2 − dz² is −0.17, with z along the axis of Vzz. These counts move charge from anions to cations, so they compare only between sites with like neighbours, and to about 0.03 electron. A positive imbalance makes Vzz more positive, but uneven p orbitals, which aren't counted, often outweigh it."]}, "run_times": {"this_property": ["r²SCAN single point with electric field gradients (9 atoms, 3,234 k-points): 26 s on 16 vCPUs (AMD EPYC).", "r²SCAN single point with electric field gradients (9 atoms, 1,700 k-points): 45 s on 4 vCPUs (AMD EPYC).", "r²SCAN single point (9 atoms, 832 k-points): 33 s on 4 vCPUs (AMD EPYC).", "Together these used 12 vCPU-minutes."]}}